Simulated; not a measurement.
{"formula": "Re", "space_group": "P6_3/mmc", "property": "relaxed structure and ground state", "method": {"name": "RPBE", "program": "dft", "in_general": "The crystal is relaxed with density functional theory in a plane-wave PAW code, using RPBE, a GGA functional, with spin. DFT starts from a learned potential's guess (PET-MAD or PET-OMat) where that lies near the starting structure, and from the starting structure too where the guess goes far. A few collinear magnetic orders are tried wherever a moment survives, and the relaxation keeps the starting symmetry unless such an order lowers it. All this is at 0 K, for perfectly ordered crystals, without zero-point energy, spin–orbit coupling, a Hubbard U or long-range dispersion forces."}, "values": {"volume_Å3_per_atom": 15.11, "density_g_per_cm3": 20.47, "formation_energy_eV_per_atom": 0.0, "band_gap_eV": 0.0, "magnetic_order": "none"}, "structure": {"cell": {"a": 2.784, "c": 4.501}, "sites": [["Re", "2c", "1/3", "2/3", 0.25]], "relaxed_in": "RPBE", "starting_structure": "a measured one from the Crystallography Open Database", "before_relaxation": {"space_group": "P6_3/mmc", "cell": {"a": 2.761, "c": 4.458}, "sites": [["Re", "2c", "1/3", "2/3", 0.25]]}}, "measured": ["Measured at an unlisted temperature: a = 2.761 Å and c = 4.458 Å (Wyckoff, Crystal Structures, volume 1, 1963; COD 9008512). The relaxed volume is 2.6% larger."], "notes_on_the_results": {"notes": ["Relaxed Re: space group P6_3/mmc, 2 atoms in the primitive cell, 15.11 Å³ per atom, 20.47 g/cm³", "Neighbours: Re has 12 Re (6 at 2.77 and 6 at 2.78 Å) [anticuboctahedron].", "Formation energy: 0.000 eV per atom, from hcp Re (space group P6_3/mmc).", "Magnetism: no moments. No lower state came from starting with parallel spins.", "Band gap (RPBE): none, so it is a metal. The density of states at the Fermi level, averaged over about 0.1 eV, is 0.78 per eV per atom."]}, "run_times": {"this_calculation": ["RPBE single point, 3 runs (2 atoms): from 2 s (2,250 k-points, light settings) to 8 s (2,250 k-points, spin-polarised, light settings) on 4 vCPUs (Intel Xeon), summing to 13 s.", "RPBE relaxation, 2 runs (2 atoms): 11 s (3,564 k-points, 6 steps) and 19 s (8,640 k-points, 5 steps) on 4 vCPUs.", "RPBE single point with band energies (2 atoms, 1,764 k-points, bands at 472 k-points): 5 s on 4 vCPUs (Intel Xeon).", "Together these used 3.2 vCPU-minutes."]}}